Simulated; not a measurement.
{"formula": "NiPt2S4", "space_group": "Fd-3m", "property": "orbital make-up of the electronic states", "method": {"name": "r²SCAN, with Löwdin's projections of the states", "program": "our DFT code", "known_error": "In our tests on 61 crystals, our DFT code and VASP agreed within 0.05 eV on a centre and 1 point on a share nine times in ten, but another choice of orbitals often changes a share by 10 to 60% of itself, and typically moves a centre by 0.1 eV, or by 0.3 for an early metal's d and 0.7 for a metal's p."}, "notes": ["Our DFT code projects the states on free atoms' orbitals, made orthogonal by Löwdin's method, and our own script averages over energy, so counts and shares are approximate.", "A shell's centre is the mean energy of the middle 80% of its filled states, over all its element's atoms, and its marks are the means around their 10% and 90% points. Its count includes its share of the bonds, so a formally empty shell has one too.", "Energies are from the valence-band top, and states are counted down to −12 eV, or −17 for S 3p. A shell may have gaps between its marks, so its centre is a mean and needn't be a level. Weight in a distant band can pull a mark far out, and the centre too.", "The shares of the highest filled and the lowest empty state are means over any states that are degenerate with them. Those within 0.3 eV can differ, since a flatter band nearby can outweigh that state.", "The rest of the states lies in shells that aren't named, such as most elements' outer s, or in no orbital, as between the atoms. Most metals' empty p shells aren't projected on, so their neighbours' counts and shares take in part of that weight.", "These states are calculated without spin–orbit coupling, which would split Pt 5d."], "caution": "The crystal's structure or ground state is in some doubt; see the notes after the results.", "structure": {"origin_choice": 2, "cell": {"a": 9.801}, "sites": [["Ni", "8a", 0.125, 0.125, 0.125], ["Pt", "16d", 0.5, 0.5, 0.5], ["S", "32e", 0.2548, 0.2548, 0.2548]], "relaxed_in": "r²SCAN", "starting_structure": "a calculated one from the Alexandria database"}, "values": {"filled_shells": {"Ni 3d": {"electrons_per_atom": 8.8, "centre_eV": -1.69, "lower_mark_eV": -4.0, "upper_mark_eV": -0.6}, "Pt 5d": {"electrons_per_atom": 8.3, "centre_eV": -4.68, "lower_mark_eV": -7.1, "upper_mark_eV": -2.4}, "S 3p": {"electrons_per_atom": 4.5, "centre_eV": -4.96, "lower_mark_eV": -7.5, "upper_mark_eV": -1.6}}, "shares_within_0.3_eV_of_the_valence_band_top_percent": {"Ni 3d": 49, "S 3p": 41, "Pt 5d": 6, "the rest": 5}, "shares_within_0.3_eV_of_the_conduction_band_bottom_percent": {"S 3p": 35, "Pt 5d": 31, "Ni 3d": 21, "the rest": 13}, "shares_of_the_highest_filled_state_percent": {"Ni 3d": 54, "S 3p": 42, "the rest": 4}, "shares_of_the_lowest_empty_state_percent": {"Pt 5d": 38, "S 3p": 26, "Ni 3d": 16, "the rest": 19}}, "ground_state": {"method": "r²SCAN", "program": "our DFT code", "energy_above_hull_meV_per_atom": 43, "magnetic_order": "none"}, "notes_on_the_results": {"notes": ["The remaining notes are on the crystal's structure and ground state.", "In r²SCAN, a gap as narrow as this crystal's is often half the real one, or less."]}, "run_times": {"this_property": ["Our DFT code, r²SCAN single point with density of states (14 atoms, 5×5×5 k-mesh, 10×10×10 k-mesh for the density of states): 10 s on 16 vCPUs (AMD EPYC)."]}}